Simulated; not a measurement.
{"formula": "La12Ni6Si", "space_group": "Im-3", "property": "relaxed structure and formation energy", "method": {"name": "r²SCAN", "program": "dft", "known_error": "On alloys and other crystals with few anions or none in our tests, it missed measured formation enthalpies by 0.05 eV per atom and volumes by 1.5% on average. Its competing phases and elements may have used any of our builds. Put on one zero, their energies agreed within 0.13 meV per atom in nine of ten, but about one magnetic run in fifty ended in another state."}, "notes": ["A learned potential took the relaxation's first steps, and DFT finished it. No distortion of lower symmetry was looked for, except any that an order of spins or orbitals brings, so the crystal may be unstable against one.", "The hull is built from a list of measured and predicted phases of these elements, in the same method. Most of those were relaxed by a learned potential and then loosely by DFT, which in a few left the potential's cell as it was.", "In our tests the cohesive energies of 22 transition metals missed by 0.4 eV per atom on average, and a compound carries its elements' errors in proportion.", "The states at the Fermi level are averaged over about 0.1 eV.", "The formation energy is relative to double hcp La, ferromagnetic fcc Ni and diamond Si.", "Our list of phases has no other structure of this formula, so none was compared."], "values": {"formation_energy_eV_per_atom": -0.261, "energy_above_hull_meV_per_atom": 36, "cohesive_energy_eV_per_atom": 4.46, "band_gap_eV": 0.0, "states_at_fermi_level_per_eV_per_atom": 1.03, "unenhanced_sommerfeld_coefficient_mJ_per_K2_per_mol_of_atoms": 2.43, "density_g_per_cm3": 6.54, "volume_Å3_per_atom": 27.38, "magnetic_order": "none", "dimensions_of_bonding": 3, "is_polar": false, "nearest_neighbours_Å": {"Ni–Ni": 2.57, "La–Ni": 2.76, "La–Si": 3.61}, "neighbours": {"La": "3 Ni (1 at 2.76 and 2 at 2.95 Å), 1 Si at 3.61 Å and 10 La at 3.62 to 3.88 Å [1 more Ni at 3.74 Å]", "Ni": "1 Ni at 2.57 Å and 6 La (2 at 2.76 and 4 at 2.95 Å)", "Si": "12 La at 3.61 Å [icosahedron]"}, "lowest_mixture_of_other_formulas": [{"formula": "La7Ni3", "space_group": "P6_3mc", "share_of_atoms": 0.789, "formation_energy_eV_per_atom": -0.2, "structure_is_from": "the Materials Project"}, {"formula": "La3Ni3Si2", "space_group": "Pnma", "share_of_atoms": 0.21, "formation_energy_eV_per_atom": -0.661, "structure_is_from": "Alexandria"}], "energy_above_that_mixture_meV_per_atom": 36}, "structure": {"cell": {"a": 10.133}, "sites": [["La", "24g", 0, 0.1785, 0.3086], ["Ni", "12e", 0.1271, 0, 0.5], ["Si", "2a", 0, 0, 0]], "relaxed_in": "r²SCAN", "before_relaxation": {"source": "a calculated one from the Alexandria database", "space_group": "Im-3", "cell": {"a": 10.137}, "sites": [["La", "24g", 0, 0.1791, 0.3065], ["Ni", "12e", 0.1268, 0, 0.5], ["Si", "2a", 0, 0, 0]]}}, "notes_on_the_results": {"notes": ["The relaxed crystal is itself among the listed phases, one from Alexandria.", "No lower state came from starting with parallel or opposed spins."]}, "run_times": {"relaxation_and_ground_state": ["The learned potential PET-OMat, first guess at the structure, which DFT may not use (19 atoms): 8 s on 4 vCPUs (AMD EPYC).", "r²SCAN single point, 6 runs (19 atoms): from 14 s (4×4×4 k-mesh, light settings) to 33 s (4×4×4 k-mesh, spin-polarised, light settings) on 4 vCPUs (Intel Xeon), summing to 2.8 min.", "r²SCAN single point, 11 runs: from 14 s (19 atoms, 6×6×6 k-mesh) to 78 s (19 atoms, 4×4×4 k-mesh, spin-polarised, light settings) on 16 vCPUs, summing to 4.7 min.", "r²SCAN relaxation (19 atoms, 5×5×5 k-mesh, 4 steps): 14 s on 16 vCPUs (AMD EPYC).", "r²SCAN single point with band energies (19 atoms, 5×5×5 k-mesh, bands at 35 k-points): 25 s on 16 vCPUs (AMD EPYC).", "Together these used 97 vCPU-minutes."]}}